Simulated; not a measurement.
{"material": "amorphous HfSiO₄", "defect": "interstitial Cl", "method": "These results are calculated by density functional theory, in the hybrid HSE06 unless a key names another functional. The film is modelled by 6 periodic cells, with no surface, which were chosen from 8 for a low energy, a wide gap and few dangling bonds. First the learned potential PET-MAD-S 1.6 quenched them from the melt at about 70 K/ps, with springs to keep hot anions from pairing. r²SCAN then aged each by keeping whichever of over 100 local disturbances lowered it, and r²SCAN+rVV10 relaxed it to zero stress. Plain r²SCAN then relaxed its atoms once more. Each site is a random hollow of a cell. The film only relaxes about the defect, and isn't melted or annealed with it, so an impurity that was there during growth may be bonded otherwise. The search can move the defect by a bond or more, and to another place at each charge. Our plane-wave PAW DFT code relaxed each charge at fixed volume and spin, first in r²SCAN (500 eV) from distorted starts and from the neighbouring charges' structures, and then in HSE06 (450 eV) from the best of those, at Γ. Spin–orbit coupling and zero-point motion are left out. Charged cells have Kumagai and Oba's correction, and vertical levels that of Gake et al., both in our own code, with the film's dielectric constants from perturbation theory in r²SCAN, at Γ in one to three of its cells.", "known_error": "In our tests, mostly on vacancies, H and main-group guests in oxides and nitrides, a site's thermodynamic level in HSE06 moved by 0.05 eV in VASP at the same structures (root mean square), by 0.2 in a cell four times as large, and by 0.2 with 60% more starts, which moved a mean of six sites by 0.1. Most hardly moved, and a few by 1 eV or more. Those starts moved HSE06's vertical levels by 0.4 eV, and formation energies in both HSE06 and r²SCAN by 0.2, apart from two sites in Si₃N₄. Where we compared them, HSE06's gaps of such cells lay from about 1.5 eV under measured ones (SiO₂ and AlN) to about 1 over (Nb₂O₅), so whether a level near an edge is in a real film's gap isn't settled.", "check_against_measurements": "In HSE06, eleven vertical levels in amorphous oxides were 0.9 eV from measured absorption, photoemission and detrapping energies (root mean square), which misses our bar of 0.6, though an absorption also has the attraction that these leave out. The error in a change was 1.2 eV, against 2.1 for predicting none. HSE06's thermodynamic levels in two silicate glasses failed against redox potentials in melts: under 80% of pairs were in order, and changes were worse than predicting none. A melt compensates each charge and these cells don't, and the errors follow the defect's charge, by about 1 eV for each unit.", "definitions": "A level is the Fermi level at which two relaxed charges are equal in energy, whatever barrier lies between them. A vertical level keeps the atoms of its first charge, and has no attraction between electron and hole. Each method's edges are its own highest filled and lowest empty levels of the same cell with nothing added. They can be tail states, and they and the film's own traps can lie on the miscoordinated atoms that a fast quench leaves. U is the level at which a charge gains an electron less that at which it loses one. It is given only at sites where every carrier is on or beside the defect, so its mean needn't be the difference of the mean levels. A carrier counts as spread if under about half of it lies in a sphere of 15 atoms' volume. So small a cell can't hold a shallow, hydrogen-like state. A state with no unpaired electron is spin-restricted. Each method has its own state of each charge, which is the lowest that it found, except that one with a spread carrier has to be 0.7 eV lower to count, and one with a carrier trapped elsewhere 0.5 eV. Charges that weren't tried can be lower, as the film itself can trap further carriers. A bond is any contact within 0.45 Å of the covalent radii's sum that no third atom bridges at over 80°. Formation energies have the Fermi level at the method's own valence edge, and exchange atoms with Cl₂ molecules. They leave out what the glass itself gained, where undoing the defect shows a gain. An atom's spin or share is that in its Voronoi cell.", "charges_tried": ["+1", "0", "−1"], "site": "5 of 6", "place_angstrom": [2.37, 3.69, 6.54], "the_host_cells_atoms_by_number_of_bonds_in_r2scan": {"Hf": {"5": 5, "6": 9, "7": 4}, "O": {"2": 40, "3": 29, "4": 3}, "Si": {"4": 18}}, "structure_before_relaxing_made_from_the_r2scan_host": {"lattice_angstrom": [[11.917, 0.089, -0.048], [0.1, 10.959, -0.023], [-0.044, -0.022, 11.707]], "positions_angstrom": {"Hf1": [8.77, 1.28, 11.3], "Hf2": [3.52, 7.93, 1.06], "Hf3": [5.63, 10.28, 0.23], "Hf4": [7.26, 10.35, 9.0], "Hf5": [11.68, 1.98, 4.82], "Hf6": [3.83, 9.63, 4.35], "Hf7": [6.43, 8.06, 6.2], "Hf8": [4.87, 8.41, 9.19], "Hf9": [7.52, 6.52, 8.94], "Hf10": [10.15, 3.34, 2.2], "Hf11": [7.11, 8.44, 2.9], "Hf12": [7.24, 3.29, 9.19], "Hf13": [11.33, 5.19, 5.19], "Hf14": [0.29, 3.2, 10.49], "Hf15": [1.76, 10.79, 9.39], "Hf16": [8.92, 8.49, 11.28], "Hf17": [0.06, 0.48, 0.44], "Hf18": [10.35, 4.05, 7.98], "O19": [3.36, 3.97, 8.41], "O20": [3.06, 6.53, 9.05], "O21": [10.43, 0.71, 10.25], "O22": [10.52, 1.32, 3.08], "O23": [12.01, 10.23, 8.63], "O24": [5.75, 6.94, 8.07], "O25": [9.33, 9.65, 9.22], "O26": [10.73, 4.71, 10.14], "O27": [1.11, 6.04, 4.98], "O28": [8.04, 8.33, 4.79], "O29": [8.25, 10.84, 2.82], "O30": [1.53, 7.56, 7.08], "O31": [10.36, 8.79, 5.96], "O32": [9.82, 6.41, 4.9], "O33": [5.85, 2.89, 10.71], "O34": [8.52, 4.91, 8.46], "O35": [10.9, 3.3, 6.06], "O36": [6.68, 6.6, 2.67], "O37": [0.69, 7.6, 9.62], "O38": [2.1, 0.93, 7.92], "O39": [6.04, 6.36, 5.38], "O40": [10.88, 8.17, 11.49], "O41": [10.05, 0.55, 7.5], "O42": [5.52, 9.01, 1.8], "O43": [1.62, 1.9, 5.44], "O44": [7.21, 8.32, 9.88], "O45": [6.12, 0.85, 1.35], "O46": [4.07, 4.96, 10.86], "O47": [11.17, 2.48, 0.46], "O48": [8.79, 6.39, 10.75], "O49": [5.72, 9.12, 4.58], "O50": [7.51, 0.25, 7.24], "O51": [1.34, 0.48, 1.91], "O52": [11.59, 3.72, 3.56], "O53": [8.39, 8.41, 1.4], "O54": [8.7, 1.75, 5.4], "O55": [8.72, 2.66, 7.79], "O56": [5.89, 9.38, 7.68], "O57": [8.45, 2.06, 1.49], "O58": [3.17, 10.62, 5.87], "O59": [5.26, 4.59, 3.55], "O60": [1.71, 7.49, 0.34], "O61": [3.64, 10.64, 0.53], "O62": [10.53, 9.63, 3.43], "O63": [11.61, 11.06, 5.31], "O64": [3.98, 2.03, 6.62], "O65": [7.8, 10.4, 11.31], "O66": [11.17, 5.58, 7.12], "O67": [5.84, 3.29, 7.88], "O68": [8.3, 7.44, 7.07], "O69": [1.64, 4.57, 10.28], "O70": [4.63, 8.21, 11.17], "O71": [11.74, 2.81, 8.69], "O72": [3.7, 0.37, 3.22], "O73": [0.91, 9.76, 11.18], "O74": [3.19, 7.84, 5.03], "O75": [5.96, 4.7, 0.99], "O76": [5.39, 10.35, 9.91], "O77": [4.39, 4.5, 6.05], "O78": [10.21, 10.81, 1.0], "O79": [7.63, 1.3, 9.68], "O80": [8.87, 3.71, 3.67], "O81": [2.84, 9.01, 8.9], "O82": [6.82, 2.05, 3.62], "O83": [2.78, 9.19, 2.49], "O84": [6.51, 5.19, 10.09], "O85": [8.66, 3.46, 10.85], "O86": [9.91, 4.9, 1.0], "O87": [6.94, 3.88, 5.46], "O88": [0.75, 8.63, 4.77], "O89": [1.23, 1.33, 10.74], "O90": [4.13, 6.35, 1.94], "Si91": [8.7, 1.27, 6.96], "Si92": [7.29, 1.24, 2.34], "Si93": [7.84, 2.89, 4.58], "Si94": [0.51, 8.15, 11.15], "Si95": [2.66, 1.13, 6.41], "Si96": [5.55, 4.38, 11.16], "Si97": [5.65, 4.84, 5.11], "Si98": [10.5, 10.73, 8.84], "Si99": [9.23, 7.66, 5.71], "Si100": [9.9, 10.86, 2.62], "Si101": [9.46, 4.92, 11.15], "Si102": [11.31, 9.56, 4.89], "Si103": [1.93, 7.63, 8.61], "Si104": [4.38, 3.44, 7.26], "Si105": [5.5, 5.56, 2.29], "Si106": [2.92, 10.8, 1.99], "Si107": [3.04, 4.97, 9.63], "Si108": [1.69, 7.47, 5.45], "Cl109": [2.37, 3.69, 6.54]}}, "gap_in_hse06_ev": 5.92, "gap_in_r2scan_ev": 4.71, "levels": [{"charges": "+1/0", "above_valence_edge_in_hse06_ev": 1.69, "below_conduction_edge_in_hse06_ev": 4.23, "above_valence_edge_in_r2scan_ev": 0.57}, {"charges": "0/−1", "above_valence_edge_in_hse06_ev": 0.99, "below_conduction_edge_in_hse06_ev": 4.93, "above_valence_edge_in_r2scan_ev": 0.28}, {"charges": "+1/−1", "above_valence_edge_in_hse06_ev": 1.34, "below_conduction_edge_in_hse06_ev": 4.58, "above_valence_edge_in_r2scan_ev": 0.43}], "vertical_levels": [{"from_charge": "+1", "to_charge": "0", "above_valence_edge_in_hse06_ev": 5.28, "below_conduction_edge_in_hse06_ev": 0.64}, {"from_charge": "0", "to_charge": "−1", "above_valence_edge_in_hse06_ev": 2.91, "below_conduction_edge_in_hse06_ev": 3.01}], "u_by_charge_in_hse06_ev": {"0": -0.7}, "states_in_hse06": [{"charge": "+1", "unpaired_electrons": 0, "carriers": "on or beside the defect", "lowest_of_the_charges_tried_at_fermi_levels": "below 1.34 eV", "formation_energy_in_hse06_ev": -0.89, "formation_energy_in_r2scan_ev": -0.18, "correction_included_in_hse06_ev": 0.31, "bonds_of_the_added_Cl": "O at 1.70 Å", "new_bonds_between_anions": ["O52–Cl109 at 1.69 Å"], "other_minima": [{"uncorrected_energy_over_this_in_hse06_ev": 0.33, "unpaired_electrons": 0}], "unpaired_electrons_tried_in_either_method": [0, 2], "starts": {"HSE06": 2, "r²SCAN": 24}, "largest_force_ev_per_angstrom": 0.022, "relaxed_positions_of_atoms_that_moved_over_0.15_angstrom": {"Hf5": [11.55, 1.89, 4.92], "Hf13": [11.33, 5.3, 5.34], "O52": [11.76, 3.79, 3.46], "O80": [9.12, 3.67, 3.73], "O82": [6.96, 2.12, 3.64], "O87": [7.09, 3.95, 5.44], "Si93": [7.99, 2.92, 4.61], "Cl109": [1.29, 3.96, 2.67]}}, {"charge": "0", "unpaired_electrons": 1, "carriers": "on or beside the defect", "formation_energy_in_hse06_ev": 0.8, "formation_energy_in_r2scan_ev": 0.4, "bonds_of_the_added_Cl": "Hf at 2.87, Hf at 2.99 Å", "atoms_with_most_spin": [{"atom": "Cl109", "spin": 0.49}, {"atom": "O52", "spin": 0.45, "from_the_added_atom_angstrom": 2.4, "bonds": "Hf at 2.09, Hf at 2.21, Hf at 2.26 Å"}], "unpaired_electrons_tried_in_either_method": [1], "starts": {"HSE06": 1, "r²SCAN": 26}, "largest_force_ev_per_angstrom": 0.029, "relaxed_positions_of_atoms_that_moved_over_0.15_angstrom": {"O21": [10.42, 0.53, 10.25], "O47": [10.9, 2.32, 0.33], "Cl109": [0.98, 4.04, 1.7]}}, {"charge": "−1", "unpaired_electrons": 0, "lowest_of_the_charges_tried_at_fermi_levels": "above 1.34 eV", "formation_energy_in_hse06_ev": 1.79, "formation_energy_in_r2scan_ev": 0.67, "correction_included_in_hse06_ev": 0.04, "bonds_of_the_added_Cl": "Hf at 2.54, Hf at 2.87 Å", "unpaired_electrons_tried_in_either_method": [0], "starts": {"HSE06": 1, "r²SCAN": 16}, "largest_force_ev_per_angstrom": 0.017, "relaxed_positions_of_atoms_that_moved_over_0.15_angstrom": {"Hf10": [10.31, 3.34, 2.19], "Hf13": [11.4, 5.15, 5.34], "Hf14": [0.33, 3.32, 10.65], "O19": [3.46, 4.04, 8.29], "O21": [10.42, 0.49, 10.27], "O35": [10.94, 3.28, 6.24], "O47": [10.84, 2.3, 0.33], "O52": [11.54, 3.69, 3.77], "O66": [11.24, 5.56, 7.25], "O69": [1.57, 4.63, 9.93], "O71": [11.57, 2.74, 8.93], "Si107": [3.03, 5.02, 9.48], "Cl109": [1.01, 3.96, 1.32]}}]}